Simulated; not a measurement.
{"formula": "La2MgAu4Zn3", "space_group": "P-4m2", "property": "Bader charges", "method": {"name": "r²SCAN, with Bader's analysis of the density", "program": "our DFT code", "known_error": "In our tests on over 100 crystals, our DFT code's and VASP's mean charges of an element differed by 0.01 e in the median, and by about 0.3 e at most, in perchlorates, where our DFT code's match a calculation with all the electrons."}, "notes": ["Sites are numbered by element in the order of the structure's list, and are given only where an element's atoms differ by 0.05 e or more.", "A Bader charge is not an oxidation state: in a salt it's usually smaller, and in an alloy it also counts how the atoms share the space.", "Our own script averages the atoms' charges, and gives any maximum of the density on a bond between two like atoms of a non-metal or metalloid to those atoms.", "Electrons between the atoms, as in an electride, count as an atom's unless the density has a maximum there.", "The values leave out spin–orbit coupling."], "values": {"mean_charges_e": {"La": 1.64, "Mg": 1.51, "Au": -1.31, "Zn": 0.14}, "charges_of_unlike_sites_e": {"Au1": -0.87, "Au2": -0.86, "Au3": -1.75, "Zn1": 0.04, "Zn2": 0.19}, "mean_basin_volumes_Å3": {"La": 23.0, "Mg": 6.8, "Au": 28.0, "Zn": 15.7}}, "structure": {"cell": {"a": 4.359, "c": 11.167}, "sites": [["La", "2g", 0, 0.5, 0.2629], ["Mg", "1a", 0, 0, 0], ["Au", "1c", 0.5, 0.5, 0.5], ["Au", "1d", 0, 0, 0.5], ["Au", "2g", 0, 0.5, 0.8569], ["Zn", "1b", 0.5, 0.5, 0], ["Zn", "2g", 0, 0.5, 0.6272]], "relaxed_in": "r²SCAN", "starting_structure": "a calculated one from the Alexandria database"}, "ground_state": {"method": "r²SCAN", "program": "our DFT code", "energy_above_hull_meV_per_atom": 39, "magnetic_order": "none"}, "run_times": {"this_property": ["Our DFT code, r²SCAN single point with Bader charges (10 atoms, 384 k-points): 30 s on 4 vCPUs (AMD EPYC)."]}}